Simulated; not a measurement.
{"formula": "Y6Pd2Au", "space_group": "Immm", "property": "Mössbauer parameters", "of": {"nucleus": "197Au"}, "method": {"name": "r²SCAN", "program": "dft", "known_error": "Those of linear gold(I) were 11 to 38% too small, and those of square-planar gold(III) up to 1.9 mm/s off, most of all where the measured one is near zero."}, "notes": ["Spin–orbit coupling is left out, which can move the gradients at and beside Au. In our tests it moved some heavy elements' by next to nothing, and Bi's in Bi₂Se₃ by over half.", "The line was fitted to shifts from −1.47 to +2.45 mm/s, so one outside that range may be further off."], "structure": {"cell": {"a": 9.441, "b": 9.743, "c": 10.127}, "sites": [["Y", "8l", 0, 0.3123, 0.2421], ["Y", "8m", 0.2005, 0, 0.1678], ["Y", "8n", 0.2818, 0.3226, 0], ["Pd", "4g", 0, 0.1577, 0], ["Pd", "4i", 0, 0, 0.3667], ["Au", "2b", 0, 0.5, 0.5], ["Au", "2d", 0.5, 0, 0.5]], "relaxed_in": "r²SCAN", "starting_structure": "a calculated one from the Alexandria database"}, "values": {"sites": {"Au1": {"isomer_shift_mm_per_s": null, "quadrupole_splitting_mm_per_s": 0.93, "Vzz_1e21_V_per_m2": 8.25, "asymmetry": 0.62, "Vzz_axis": "along b"}, "Au2": {"isomer_shift_mm_per_s": null, "quadrupole_splitting_mm_per_s": 1.63, "Vzz_1e21_V_per_m2": 14.6, "asymmetry": 0.57, "Vzz_axis": "along b (towards a neighbouring Pd)"}}}, "ground_state": {"method": "r²SCAN", "program": "dft", "energy_above_hull_meV_per_atom": 44, "magnetic_order": "none"}, "notes_on_the_results": {"notes": ["The parameters are for atoms at rest. Velocities are for the γ ray of 77.3 keV. The splitting has the sign of eQVzz, for the ground level's tabulated quadrupole moment Q of +547 mb (Stone, IAEA, INDC(NDS)-0833, 2021). A site's number counts its element's sites in the structure's order.", "At Au1 the isomer shift comes out as +4.11 mm/s.", "At Au2 the isomer shift comes out as +5.78 mm/s.", "By Löwdin's projections in the DFT code, Au1's d orbitals hold 9.54 electrons, and dxy + dx²−y² − (dxz + dyz)/2 − dz² is −0.02, with z along the axis of Vzz; Au2's d orbitals hold 9.58 electrons, and dxy + dx²−y² − (dxz + dyz)/2 − dz² is 0.00, with z along the axis of Vzz. These counts move charge from anions to cations, so they compare only between sites with like neighbours, and to about 0.03 electron. A positive imbalance makes Vzz more positive, but uneven p orbitals, which aren't counted, often outweigh it.", "The isomer shift is against a source in Pt, from the density at the nucleus by a straight line that is fitted to the measured shifts of 12 sites. It misses those by nearly a fifth of their range, so the shift isn't given as a value."]}, "run_times": {"this_property": ["r²SCAN single point with electric field gradients (18 atoms, 500 k-points): 6.0 min on 4 vCPUs (Intel Xeon).", "r²SCAN single point with electric field gradients on a coarser k-mesh as a check (18 atoms, 192 k-points): 61 s on 4 vCPUs (Intel Xeon).", "r²SCAN single point (18 atoms, 192 k-points): 15 s on 16 vCPUs (AMD EPYC).", "Together these used 32 vCPU-minutes."]}}